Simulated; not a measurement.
{"formula": "AuGaO2", "space_group": "P6_3/mmc", "property": "band gap under pressure", "method": {"name": "r²SCAN, from cells of slightly less and more volume with the shape and atoms relaxed, at 0 K", "program": "dft", "known_error": "In our tests of r²SCAN on nine mostly stiff crystals without moments, the gap's dE/d ln V was on average 1.0 eV from the measured one and its dE/dP 7 meV per GPa, though a soft crystal's error per GPa can be many times that."}, "notes": ["The slopes leave out spin–orbit coupling, which can change them."], "caution": "The crystal's structure or ground state is in some doubt; see the notes after the results.", "values": {"gap_slope_with_pressure_meV_per_GPa": 12.1, "gap_slope_with_log_volume_eV": -2.1, "least_direct_gap_slope_with_log_volume_eV": -4.57, "hydrostatic_bulk_modulus_GPa": 173}, "structure": {"cell": {"a": 3.003, "c": 12.32}, "sites": [["Au", "2c", "1/3", "2/3", 0.25], ["Ga", "2a", 0, 0, 0], ["O", "4f", "1/3", "2/3", 0.0802]], "relaxed_in": "r²SCAN", "starting_structure": "a calculated one from the Materials Project"}, "ground_state": {"method": "r²SCAN", "program": "dft", "energy_above_hull_meV_per_atom": 3, "band_gap_eV": 0.27, "band_gap_with_spin_orbit_eV": 0.22, "magnetic_order": "none"}, "notes_on_the_results": {"notes": ["With 1% less and more volume (steps of 0.01 in ln V), and the shape and atoms relaxed, the pressure changes by +1.78 and −1.69 GPa, which is a bulk modulus of 173 GPa. Each 1% of volume changes a by 0.41% and c by 0.17%.", "The r²SCAN gap changes by +21 meV when squeezed and by −21 meV when stretched, so dE/d ln V is −2.10 eV and dE/dP is 12.1 meV per GPa.", "The least direct gap changes by +46 meV when squeezed and by −46 meV when stretched, so its dE/d ln V is −4.57 eV and its dE/dP is 26.3 meV per GPa.", "The remaining notes are on the crystal's structure and ground state.", "In r²SCAN, a gap as narrow as this crystal's is often half the real one, or less."]}, "run_times": {"this_property": ["r²SCAN relaxation in a fixed cell, 5 runs (8 atoms, 432 k-points): from 10 s (1 step) to 14 s (3 steps) on 4 vCPUs (Intel Xeon), summing to 61 s.", "r²SCAN single point with band energies, 2 runs (8 atoms): 18 s (363 k-points, bands at 125 k-points) and 18 s (300 k-points, bands at 124 k-points) on 4 vCPUs (Intel Xeon).", "Together these used 6.5 vCPU-minutes."]}}